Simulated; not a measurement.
{"title": "First ligand exchange, on hydroxylated anatase TiO₂(001), with 4.7 terminal OH per nm²: AlMe₂(OiPr) monomer binds at O–H and loses Me as CH₄", "sort": "first ligand exchange", "process": "Steps of this sort occur in a precursor's half-cycle of atomic layer deposition. These molecules and this surface are one of many combinations that were calculated for comparison, and need not be a working process.", "equation": "O–H* + AlMe₂(OiPr) → O–AlMe(OiPr)* + CH₄", "notation": "A star marks what is bound to the surface. Me is methyl and OiPr is isopropoxo. AlMe₂(OiPr) arrives as a monomer. Such compounds can form dimers or chains, and the energies leave out what it takes to part those.", "surface": "hydroxylated anatase TiO₂(001), with 4.7 terminal OH per nm²", "molecules": ["AlMe₂(OiPr), isopropoxodimethylaluminium (DMAI)", "CH₄, methane"], "series": [{"series": "on several surfaces: AlMe₂(OiPr) monomer binds at X–H and loses Me as CH₄", "what_changes": "the surface", "here": "hydroxylated anatase TiO₂(001), with 4.7 terminal OH per nm²"}, {"series": "on hydroxylated anatase TiO₂(001), with 4.7 terminal OH per nm²: a precursor of Al binds at O–H and loses Me as CH₄", "what_changes": "the rest of the precursor", "here": "AlMe₂(OiPr) monomer"}], "method": {"slab": "The slab was cut from the bulk crystal, with 4 trilayers, of which the lowest 2 are held. Split water has opened every third row of its Ti–O–Ti bridges, at places that were sought with the learned potential PET-MAD and ranked in r²SCAN+rVV10. Its back has the same ending, which is held too. The cell has r²SCAN+rVV10's own lattice constants. The spacing of the opened rows is this cell's, and the slab leaves out the real clean face's reconstruction. One OH in six gives no hydrogen bond. For this record DFT relaxed all but the 63 held atoms of the slab's 126 (Ti₃₆H₁₂O₇₈), in a periodic cell of 11.33 by 11.33 Å at 90° (1.28 nm²) that is 27.5 Å high.", "dft": "Plane-wave PAW DFT in our DFT code, with a cutoff of 540 eV (around which the plane waves fade out), a 2×2 mesh of k-points shifted from Γ by 0.5 and 0.5 of a step, Gaussian smearing of 0.01 eV and a dipole correction. Each gas is one molecule in a box, at the same cutoff. Structures were converged on r²SCAN+rVV10's own forces, to 0.03 eV/Å unless a doubt says otherwise, by our optimiser, in which a learned potential only chooses the next point. Each energy is then a single point with a search for lower electronic states, magnetic ones included. The values in HSE06-D3(BJ), rev-vdW-DF2, RPBE and ωB97M-V are such single points on r²SCAN+rVV10's structures, and not those methods' own minima or saddles. RPBE has no dispersion term, so can put a state that dispersion binds, as it does a large adsorbed molecule, far too high.", "search": "Paths were searched with the potential PET-MAD (PET-MAD-S 1.6, learned from r²SCAN without spin), with D3(BJ) added. From 26 choices of reacting atoms it relaxed 224 poses with the bonds half made, tried to climb from 32 of them to saddles, and drove the bonds from 20 other starts, and found 44 paths, repeats included. The choices were of these sorts: at an OH bonded to one Ti, with that group's own hydrogen; at an OH bonded to one Ti, with the proton of a neighbour, an OH bonded to one Ti; at an OH bonded to one Ti, with that group's own hydrogen, from a start that also touches an OH bonded to one Ti; at an OH bonded to one Ti, with that group's own hydrogen, from a start that also touches an O atom bonded to three Ti. A second learned potential made 189 further searches for saddles and relaxed 200 poses of the adsorbed gas. The path that is given began as the second potential's proposal. 10 of the lowest paths were then tried in DFT. The record gives one that runs downhill from the gas if there is one, and otherwise the lowest, preferring those without side reactions. Each saddle has a negative curvature in DFT, and was followed down on both sides. A lower path, or another reaction altogether, may exist. Any barrier between the gas and the path's start wasn't searched for in DFT.", "zero_point_terms": "They are harmonic, from the vibrations of 16 atoms at and around the reacting bonds, with all the others held. Each is for r²SCAN+rVV10's own states, and needn't suit a method whose value is between others. None is given for a value whose free molecule isn't wholly among those atoms.", "warnings": "The optimiser's points go through the program's interface for dynamics, which can warn of a trajectory's energy whenever the search jumps to an unrelated structure. A real change of electronic state at a given structure shows against its single point, and is then listed as a doubt."}, "known_errors": ["This sort of step missed our check against measurements. Against 4 measured apparent activation energies, of silanes with silica's OH and of water with Al–CH₃, with zero-point terms added, r²SCAN+rVV10 was off by 0.27 eV on average (31% of their mean size), and too low in 2. On the same structures the error was 0.26 eV (30%) in HSE06-D3(BJ), 0.28 eV (33%) in rev-vdW-DF2, 0.48 eV (56%) in RPBE. Of 5 differences over 0.3 eV between those cases, r²SCAN+rVV10 had the right sign in 3, and was off by 0.45 eV (55%) on average. One reference was measured in supercritical CO₂, and one is our slope through two measured rates. No barrier of a metal precursor, or on a nitride, was checked. As a rough test of energies, one molecule's ligand exchanges in r²SCAN+rVV10 released this share of a whole cycle's measured heat, which includes the film's condensation: 72% for Al₂O₃.", "In 97 random steps of this kind, searched with one potential, a second search with twice the tries found a path more than 0.1 eV lower, or one with no barrier, in 16, where barriers averaged 0.9 eV. Three slower ones hadn't ended, and neither search can find a mechanism that wasn't among its routes.", "On our structures, mostly of non-metals, VASP's single points repeated 133 of r²SCAN+rVV10's barriers to 0.008 eV on average (1% of their mean size), and 159 reaction energies to 0.012 eV (1%). A finer k-mesh moved such values by under 0.01 eV on average (under 1%), and by 0.17 eV at most.", "Energies are electronic ones, extrapolated to no smearing, with no zero-point, thermal or entropy terms and no spin–orbit coupling. They hold for this slab and coverage, and the slab's size wasn't varied for this case."], "doubts": ["Some of these results are doubtful; see the notes after them."], "reacting_bonds": {"site_and_mechanism": "at an OH bonded to one Ti, with the proton of a neighbour, an OH bonded to one Ti", "bonds_to_form": ["H121–C132", "Al127–O123"], "bonds_to_break": ["O116–H121", "Al127–C132"], "pairs_that_the_search_drew_together": ["H126–O116"], "bonds_free_to_break_or_stay": ["O123–H126"]}, "outcome": "One saddle was found on the path.", "values": [{"quantity": "barrier", "definition": "The energy of the saddle less that of the adsorbed complex. The path itself starts 0.03 eV above the latter, and no barrier between those two was calculated.", "eV": {"r²SCAN+rVV10": 0.73, "HSE06-D3(BJ)": 0.76, "rev-vdW-DF2": 0.73, "RPBE": 0.78, "ωB97M-V": 0.92}, "agreement": "The slab's 4 methods with dispersion span 0.19 eV, or 26% of r²SCAN+rVV10's value.", "zero_point_term_to_add_eV": {"r²SCAN+rVV10": -0.11}}, {"quantity": "saddle's energy from the gas", "definition": "The energy of the saddle less that of the reactants apart. It's negative where the saddle lies below the gas's level.", "eV": {"r²SCAN+rVV10": -1.61, "HSE06-D3(BJ)": -1.49, "rev-vdW-DF2": -1.13, "RPBE": 0.79, "ωB97M-V": -1.4}, "agreement": "The slab's 4 methods with dispersion agree on the sign, and span 0.48 eV, or 30% of r²SCAN+rVV10's value. RPBE, without dispersion, has the opposite sign to r²SCAN+rVV10."}, {"quantity": "reverse barrier", "definition": "The energy of the saddle less that of the path's end.", "eV": {"r²SCAN+rVV10": 1.63, "HSE06-D3(BJ)": 1.64, "rev-vdW-DF2": 1.66, "RPBE": 1.9, "ωB97M-V": 1.8}, "agreement": "The slab's 4 methods with dispersion span 0.17 eV, or 10% of r²SCAN+rVV10's value.", "zero_point_term_to_add_eV": {"r²SCAN+rVV10": -0.1}}, {"quantity": "adsorption energy", "definition": "The energy of the adsorbed complex less that of the reactants apart. It's negative where the gas binds, before it reacts. Only places near the reacting sites were searched.", "eV": {"r²SCAN+rVV10": -2.35, "HSE06-D3(BJ)": -2.26, "rev-vdW-DF2": -1.86, "RPBE": 0.01, "ωB97M-V": -2.32}, "agreement": "The slab's 4 methods with dispersion agree on the sign, and span 0.49 eV, or 21% of r²SCAN+rVV10's value."}, {"quantity": "reaction energy", "definition": "The energy of the products apart less that of the reactants apart. It's negative where the step releases energy. The surface after was relaxed from this path's end, and may not be in its lowest form.", "eV": {"r²SCAN+rVV10": -3.06, "HSE06-D3(BJ)": -2.95, "rev-vdW-DF2": -2.64, "RPBE": -1.21, "ωB97M-V": -3.03}, "agreement": "The slab's 4 methods with dispersion agree on the sign, and span 0.42 eV, or 14% of r²SCAN+rVV10's value. RPBE, without dispersion, has the same sign as r²SCAN+rVV10."}, {"quantity": "reaction energy to the lowest product found", "definition": "The same equation's energy, to the lowest product of a separate search over sites and conformers, which a learned potential proposed and DFT relaxed. No path to that product was calculated. This case's series take this value. Its route or site, before it relaxed: at an OH bonded to one Ti, with that group's own hydrogen. In it O119 is bonded to Ti108 and Al127; Al127 is bonded to O119, O139, O118 and C128.", "eV": {"r²SCAN+rVV10": -3.57, "HSE06-D3(BJ)": -3.53, "rev-vdW-DF2": -3.3, "RPBE": -2.43, "ωB97M-V": -3.41}, "agreement": "The slab's 4 methods with dispersion agree on the sign, and span 0.27 eV, or 8% of r²SCAN+rVV10's value. RPBE, without dispersion, has the same sign as r²SCAN+rVV10."}, {"quantity": "reaction energy before anything leaves", "definition": "The energy of the path's end less that of the reactants apart.", "eV": {"r²SCAN+rVV10": -3.24, "HSE06-D3(BJ)": -3.14, "rev-vdW-DF2": -2.79, "RPBE": -1.12, "ωB97M-V": -3.21}, "agreement": "The slab's 4 methods with dispersion agree on the sign, and span 0.45 eV, or 14% of r²SCAN+rVV10's value. RPBE, without dispersion, has the same sign as r²SCAN+rVV10."}, {"quantity": "desorption energy of what leaves", "definition": "The energy of the products apart less that of the path's end. It includes the surface's relaxation afterwards, and no barrier to it was searched for.", "eV": {"r²SCAN+rVV10": 0.17, "HSE06-D3(BJ)": 0.19, "rev-vdW-DF2": 0.15, "RPBE": -0.09, "ωB97M-V": 0.18}, "agreement": "The slab's 4 methods with dispersion agree on the sign, and span 0.04 eV, or 24% of r²SCAN+rVV10's value. RPBE, without dispersion, has the opposite sign to r²SCAN+rVV10.", "zero_point_term_to_add_eV": {"r²SCAN+rVV10": -0.02}}], "rate_constants": {"about": "log₁₀ of rates in s⁻¹ over one saddle at one site, by harmonic transition-state theory. Each takes its method's energies, and r²SCAN+rVV10's quantum vibrations of the atoms that the zero-point terms cover, with those under 50 cm⁻¹ raised to that. The spread is that of the methods with dispersion. It isn't the whole error, since tunnelling, other paths, anharmonic motion and the other atoms' entropy are left out. None is given where a barrier is too low for the theory, or from a molecule that the method binds by under 3kT. They haven't been checked against measurements, and aren't rates of growth or etching.", "tables": [{"of": "From the adsorbed complex over the saddle. The molecule can desorb instead, so this doesn't rank gases by how readily they react.", "rates": [{"celsius": 100, "log10_per_second": {"r²SCAN+rVV10": 4.0, "HSE06-D3(BJ)": 3.6, "rev-vdW-DF2": 4.1, "RPBE": null, "ωB97M-V": 1.5}, "spread_in_decades": 2.6}, {"celsius": 200, "log10_per_second": {"r²SCAN+rVV10": 5.8, "HSE06-D3(BJ)": 5.5, "rev-vdW-DF2": 5.9, "RPBE": null, "ωB97M-V": 3.9}, "spread_in_decades": 2.0}, {"celsius": 300, "log10_per_second": {"r²SCAN+rVV10": 7.0, "HSE06-D3(BJ)": 6.7, "rev-vdW-DF2": 7.1, "RPBE": null, "ωB97M-V": 5.4}, "spread_in_decades": 1.7}, {"celsius": 400, "log10_per_second": {"r²SCAN+rVV10": 7.8, "HSE06-D3(BJ)": 7.6, "rev-vdW-DF2": 7.9, "RPBE": null, "ωB97M-V": 6.4}, "spread_in_decades": 1.5}]}, {"of": "Backwards from the path's end over the saddle. The molecule can desorb instead, so this doesn't rank gases by how readily they react.", "rates": [{"celsius": 100, "log10_per_second": {"r²SCAN+rVV10": -10.2, "HSE06-D3(BJ)": -10.5, "rev-vdW-DF2": -10.6, "RPBE": null, "ωB97M-V": -12.6}, "spread_in_decades": 2.4}, {"celsius": 200, "log10_per_second": {"r²SCAN+rVV10": -6.0, "HSE06-D3(BJ)": -6.2, "rev-vdW-DF2": null, "RPBE": null, "ωB97M-V": -7.9}}, {"celsius": 300, "log10_per_second": {"r²SCAN+rVV10": -3.2, "HSE06-D3(BJ)": -3.4, "rev-vdW-DF2": null, "RPBE": null, "ωB97M-V": -4.8}}]}]}, "states": {"about": "All of these are r²SCAN+rVV10's, unless a key names another method. An atom's number is its place in the cell, and a bonded neighbour is any atom within about 1.3 times the sum of the covalent radii, which at a saddle can be a mere contact. Energies count from the surface before the step, with any arriving gas far away. An imaginary wavenumber is from DFT's curvature along a direction that the optimiser's model gave, so its size is a lower limit. Stiff vibrations are the harmonic ones above 1300 cm⁻¹, of the atoms around the reacting bonds alone. A slab's gap and edges are those of the whole thin slab at its k-points, surface states and underside included, so they aren't the material's own. Those points omit Γ, so they can overstate even the slab's gap, and serve only to compare states. Where a molecule has no bound empty level, its LUMO is a state of its box. The dipole is the whole cell's, and is positive where its positive end is on top.", "in_order": [{"state": "the surface before the step", "is": "a minimum", "lengths_Å": {"O116–H121": 1.0, "H126–O116": 3.07, "O123–H126": 0.96}, "stiff_vibrations_per_cm": [2999, 3817], "bonded_neighbours_Å": {"O116": "H121 1.00, Ti105 1.77", "H121": "O116 1.00", "O123": "H126 0.96, Ti106 1.85", "H126": "O123 0.96"}, "bader_charges_e": {"O116": -1.17, "H121": 0.66, "O123": -1.17, "H126": 0.61}, "gap_eV": {"r²SCAN+rVV10": 3.1, "HSE06-D3(BJ)": 4.25}, "band_edges_from_the_vacuum_eV": {"r²SCAN+rVV10": {"highest_filled": -8.0, "lowest_empty": -4.9}, "HSE06-D3(BJ)": {"highest_filled": -8.79, "lowest_empty": -4.54}}, "dipole_e_Å": 0.01}, {"state": "the arriving gas", "is": "a molecule of AlC₅H₁₃O", "lengths_Å": {"Al127–C132": 1.95}, "bonded_neighbours_Å": {"Al127": "O139 1.70, C128 1.94, C132 1.95", "C132": "H133 1.09, H135 1.09, H134 1.09, Al127 1.95"}, "bader_charges_e": {"Al127": 2.4, "C132": -0.75}, "homo_lumo_gap_eV": {"r²SCAN+rVV10": 5.97, "HSE06-D3(BJ)": 6.39}}, {"state": "the adsorbed complex", "is": "a minimum off the path, the lowest that was found with the gas whole, which may lie at another site", "energy_eV": -2.35, "lengths_Å": {"Al127–C132": 2.0, "O139–Ti106": 1.91, "Al127–O116": 1.93}, "bonded_neighbours_Å": {"Ti106": "O109 1.78, O139 1.91, O99 1.94, O98 2.02, O89 2.08, O123 2.24", "O116": "H121 0.96, Al127 1.93, Ti105 1.93", "Al127": "O116 1.93, O139 1.97, O123 1.99, C128 1.97, C132 2.00", "C132": "H134 1.09, H135 1.10, H133 1.10, Al127 2.00", "O139": "C137 1.46, Ti106 1.91, Al127 1.97"}, "bader_charges_e": {"Ti106": 2.34, "O116": -1.3, "Al127": 2.49, "C132": -0.68, "O139": -1.25, "sum over the atoms from the gas": 0.3}, "gap_eV": {"r²SCAN+rVV10": 1.29, "HSE06-D3(BJ)": 2.22}, "dipole_e_Å": 0.14, "other_bonds_since_the_reactants": "Ti105–O123, Ti106–O139 and O116–Al127 formed, and Ti106–O123 lengthened by over a fifth"}, {"state": "the path's start", "is": "a minimum", "energy_eV": -2.31, "lengths_Å": {"H121–C132": 3.03, "Al127–O123": 1.98, "O116–H121": 0.96, "Al127–C132": 1.98, "H126–O116": 2.77, "O123–H126": 0.97}, "other_bonds_since_the_reactants": "Ti105–O123, Ti106–O139 and O116–Al127 formed, and Ti106–O123 lengthened by over a fifth"}, {"state": "the saddle", "is": "a saddle", "energy_eV": -1.61, "lengths_Å": {"H121–C132": 1.51, "Al127–O123": 1.91, "O116–H121": 1.14, "Al127–C132": 2.12, "H126–O116": 2.95, "O123–H126": 0.97}, "angles_deg": {"O116–H121–C132": 155, "Al127–C132–H121": 58, "C132–Al127–O123": 125, "H126–O123–Al127": 112}, "imaginary_wavenumber_per_cm": 996, "bonded_neighbours_Å": {"O116": "H121 1.14, Ti105 1.82, Al127 1.93", "H121": "O116 1.14, Al127 1.83", "O123": "H126 0.97, Al127 1.91, Ti106 2.16, Ti105 2.39", "H126": "O123 0.97", "Al127": "H121 1.83, O139 1.87, O123 1.91, O116 1.93, C128 1.97, C132 2.12", "C132": "H135 1.09, H133 1.09, H134 1.10, Al127 2.12"}, "bader_charges_e": {"O116": -1.27, "H121": 0.51, "O123": -1.38, "H126": 0.6, "Al127": 2.5, "C132": -0.66}, "gap_eV": {"r²SCAN+rVV10": 1.92, "HSE06-D3(BJ)": 2.84}, "dipole_e_Å": 0.28, "other_bonds_since_the_reactants": "Ti105–O123, Ti106–O139 and O116–Al127 formed"}, {"state": "the path's end", "is": "a minimum", "energy_eV": -3.24, "lengths_Å": {"H121–C132": 1.09, "Al127–O123": 1.84, "O116–H121": 2.53, "Al127–C132": 3.7, "H126–O116": 3.09, "O123–H126": 0.96}, "bonded_neighbours_Å": {"O116": "Al127 1.75, Ti105 1.76", "H121": "C132 1.09", "O123": "H126 0.96, Al127 1.84, Ti106 2.14, Ti105 2.50", "H126": "O123 0.96", "Al127": "O116 1.75, O139 1.82, O123 1.84, C128 1.95", "C132": "H134 1.09, H121 1.09, H135 1.09, H133 1.09"}, "bader_charges_e": {"O116": -1.28, "H121": 0.02, "O123": -1.39, "H126": 0.6, "Al127": 2.51, "C132": -0.01}, "gap_eV": {"r²SCAN+rVV10": 2.75, "HSE06-D3(BJ)": 3.77}, "dipole_e_Å": 0.35, "other_bonds_since_the_reactants": "Ti105–O123, Ti106–O139 and O116–Al127 formed"}, {"state": "the surface after the step", "is": "a minimum", "lengths_Å": {"Al127–O123": 1.84, "H126–O116": 3.1, "O123–H126": 0.96}, "stiff_vibrations_per_cm": [1451, 1458, 3005, 3068, 3108, 3789], "bonded_neighbours_Å": {"O116": "Al127 1.75, Ti105 1.76", "O123": "H126 0.96, Al127 1.84, Ti106 2.14, Ti105 2.50", "H126": "O123 0.96", "Al127": "O116 1.75, O139 1.82, O123 1.84, C128 1.95"}, "bader_charges_e": {"O116": -1.28, "O123": -1.39, "H126": 0.6, "Al127": 2.51}, "gap_eV": {"r²SCAN+rVV10": 2.77, "HSE06-D3(BJ)": 3.8}, "band_edges_from_the_vacuum_eV": {"r²SCAN+rVV10": {"highest_filled": -7.15, "lowest_empty": -4.38}, "HSE06-D3(BJ)": {"highest_filled": -7.82, "lowest_empty": -4.02}}, "dipole_e_Å": 0.37, "other_bonds_since_the_reactants": "Ti105–O123, Ti106–O139 and O116–Al127 formed"}, {"state": "the leaving gas", "is": "a molecule of CH₄", "lengths_Å": {"H121–C132": 1.09}, "bonded_neighbours_Å": {"H121": "C132 1.09", "C132": "H135 1.09, H121 1.09, H133 1.09, H134 1.09"}, "bader_charges_e": {"H121": 0.0, "C132": 0.02}, "homo_lumo_gap_eV": {"r²SCAN+rVV10": 9.74, "HSE06-D3(BJ)": 10.18}}]}, "structures": {"about": "Positions in Å of the reacting groups and the atoms that hold them, with the vacuum along +z. The slab is periodic in its plane, so two bonded atoms may be printed a cell apart. The minima and saddles are r²SCAN+rVV10's.", "the path's start": "Ti105 0.00 5.93 15.57; Ti106 0.02 1.53 15.59; O116 -0.02 5.60 17.46; H121 0.13 6.31 18.08; O123 -0.22 3.72 15.96; H126 -1.18 3.73 15.77; Al127 -0.02 3.72 17.93; C128 -1.71 3.78 18.99; H129 -1.43 4.30 19.92; H130 -2.14 2.84 19.34; H131 -2.51 4.39 18.56; C132 1.66 3.85 18.96; H133 1.41 4.36 19.91; H134 2.41 4.48 18.48; H135 2.16 2.92 19.23; C136 1.41 0.15 18.62; C137 0.11 0.93 18.64; C138 -1.13 0.05 18.74; O139 0.02 1.81 17.49; H140 1.53 -0.37 19.57; H141 2.26 0.81 18.47; H142 1.41 -0.59 17.82; H143 0.13 1.60 19.50; H144 -2.04 0.65 18.76; H145 -1.20 -0.64 17.90; H146 -1.08 -0.52 19.66", "the saddle": "Ti105 0.02 5.98 15.65; Ti106 0.02 1.52 15.56; O116 0.14 5.57 17.42; H121 0.96 5.11 18.07; O123 -0.31 3.63 15.88; H126 -1.22 3.73 15.57; Al127 -0.18 3.71 17.78; C128 -1.75 3.84 18.97; H129 -1.38 4.36 19.87; H130 -2.20 2.92 19.34; H131 -2.54 4.48 18.58; C132 1.61 4.02 18.87; H133 1.26 3.79 19.88; H134 2.31 4.86 19.00; H135 2.24 3.20 18.50; C136 1.49 0.24 18.65; C137 0.18 1.01 18.67; C138 -1.04 0.13 18.81; O139 0.07 1.88 17.51; H140 1.60 -0.30 19.59; H141 2.34 0.92 18.53; H142 1.50 -0.48 17.83; H143 0.20 1.70 19.53; H144 -1.96 0.72 18.83; H145 -1.11 -0.58 17.99; H146 -0.98 -0.43 19.75", "the path's end": "Ti105 0.06 6.01 15.67; Ti106 0.02 1.52 15.53; O116 0.23 5.36 17.30; H121 1.76 5.05 19.29; O123 -0.54 3.58 15.71; H126 -1.37 3.72 15.24; Al127 -0.50 3.79 17.53; C128 -1.77 3.94 19.00; H129 -1.19 4.34 19.85; H130 -2.27 3.04 19.38; H131 -2.54 4.69 18.79; C132 2.34 4.32 19.85; H133 1.77 3.94 20.69; H134 3.25 4.79 20.22; H135 2.62 3.50 19.18; C136 1.67 0.57 18.67; C137 0.36 1.32 18.71; C138 -0.83 0.41 18.95; O139 0.18 2.11 17.48; H140 1.82 0.07 19.63; H141 2.51 1.25 18.50; H142 1.66 -0.18 17.89; H143 0.40 2.07 19.51; H144 -1.77 0.97 18.96; H145 -0.89 -0.36 18.18; H146 -0.72 -0.07 19.92"}, "notes_on_the_results": {"doubts": ["One of the potential's lowest adsorbed complexes reacted as DFT relaxed it, by this step or another, so there may be a way with no barrier, or a deeper well before the saddle."]}, "run_times": ["search for the step's paths with the learned potential PET-MAD and D3(BJ) (146 atoms): 11,717 s on 16 vCPUs (AMD EPYC).", "first guesses at the step's saddles with the learned potential PET-MAD and D3(BJ) (146 atoms): 654 s on 16 vCPUs (Intel Xeon).", "searches for saddles and their ends with a learned potential, and not DFT, 3 runs (146 atoms): 44 to 313 s each on one shared H100.", "turning groups about their bonds, with no energies: 4 s on 4 vCPUs (AMD EPYC).", "relaxations with a learned potential, and not DFT, 2 runs (141 to 146 atoms): 55 to 58 s each on one shared H100.", "checks of the proposed structures with the learned potential PET-MAD and D3(BJ), 2 runs (146 atoms): 87 to 495 s each on 8 vCPUs (AMD EPYC).", "r²SCAN+rVV10 relaxation in our DFT code, with the learned potential PET-MAD choosing the steps, 12 runs (126 to 146 atoms): 74 to 781 s each on 16 vCPUs (AMD EPYC, Intel Xeon).", "r²SCAN+rVV10 single point in our DFT code, with a search for lower electronic states, 15 runs (126 to 146 atoms): 214 to 589 s each on 16 vCPUs (AMD EPYC, AMD EPYC 9755, Intel Xeon).", "r²SCAN+rVV10 relaxation of a molecule in our DFT code, with the learned potential PET-MAD choosing the steps, 3 runs (5 to 20 atoms): 16 to 46 s each on 8 vCPUs (AMD EPYC, Intel Xeon).", "r²SCAN+rVV10 single point of a molecule in our DFT code, with a search for lower electronic states, 3 runs (5 to 20 atoms): 24 to 39 s each on 8 vCPUs (AMD EPYC, Intel Xeon).", "r²SCAN+rVV10 search for saddles and their ends in our DFT code, with the learned potential PET-MAD choosing the steps (146 atoms): 9,218 s on 16 vCPUs (Intel Xeon).", "search for the lowest product with the learned potential PET-MAD and D3(BJ) (146 atoms): 772 s on 16 vCPUs (AMD EPYC).", "rev-vdW-DF2 single point in our DFT code, with a search for lower electronic states, 2 runs (126 to 141 atoms): 97 to 162 s each on 16 vCPUs (AMD EPYC).", "RPBE single point in our DFT code, with a search for lower electronic states, 2 runs (126 to 141 atoms): 88 to 147 s each on 16 vCPUs (AMD EPYC).", "HSE06-D3(BJ) single point in our DFT code, with a search for lower electronic states (141 atoms): 60 s on one H100.", "ωB97M-V single point in our DFT code, with a search for lower electronic states (141 atoms): 83 s on one H100.", "rev-vdW-DF2 single point of a molecule in our DFT code, with a search for lower electronic states, 2 runs (5 to 20 atoms): 19 to 29 s each on 8 vCPUs (AMD EPYC).", "RPBE single point of a molecule in our DFT code, with a search for lower electronic states, 2 runs (5 to 20 atoms): 10 to 18 s each on 8 vCPUs (AMD EPYC).", "HSE06-D3(BJ) single point of a molecule in our DFT code, with a search for lower electronic states (20 atoms): 15 s on one H200.", "ωB97M-V single point of a molecule in our DFT code, with a search for lower electronic states (20 atoms): 18 s on one H200.", "HSE06-D3(BJ) single point of a molecule in our DFT code, with a search for lower electronic states (5 atoms): 17 s on 8 vCPUs (AMD EPYC).", "ωB97M-V single point of a molecule in our DFT code, with a search for lower electronic states (5 atoms): 50 s on 8 vCPUs (AMD EPYC).", "HSE06-D3(BJ) single point in our DFT code, with a search for lower electronic states (126 atoms): 38 s on one H200.", "ωB97M-V single point in our DFT code, with a search for lower electronic states (126 atoms): 80 s on one H200.", "rev-vdW-DF2 single points on 4 structures in our DFT code, with a search for lower electronic states (146 atoms): 2,370 s on 16 vCPUs (Intel Xeon).", "RPBE single points on 4 structures in our DFT code, with a search for lower electronic states (146 atoms): 1,432 s on 16 vCPUs (Intel Xeon).", "HSE06-D3(BJ) single points on 4 structures in our DFT code, with a search for lower electronic states (146 atoms): 154 s on one H100.", "ωB97M-V single points on 4 structures in our DFT code, with a search for lower electronic states (146 atoms): 410 s on one H100.", "r²SCAN+rVV10 force constants by finite differences in our DFT code, 5 runs (126 to 146 atoms): 865 to 2,719 s each on 16 vCPUs (AMD EPYC).", "r²SCAN+rVV10 force constants by finite differences in our DFT code, 2 runs (5 to 20 atoms): 90 to 292 s each on 8 vCPUs (AMD EPYC)."]}